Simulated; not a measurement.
{"formula": "SrFeN3", "space_group": "Cmcm", "property": "lattice thermal conductivity", "of": {"temperature_K": 300}, "method": {"name": "harmonic phonons by finite displacements in r²SCAN", "program": "Our DFT code for the forces and phonopy 4.13 for the interpolation, with our own scripts for the force constants and sums", "known_error": "In our tests of r²SCAN, 11 of 136 crystals with a measured structure had an imaginary mode, and in 7 crystals whose lowest mode was at 20i to 73i cm⁻¹, VASP's lay within 9 cm⁻¹ of it."}, "notes": ["Wavevectors q are in the reciprocal axes of the conventional cell. After ≡ comes the shortest equivalent one.", "The remaining notes are on the crystal's structure and ground state.", "r²SCAN can choose the wrong magnetic order, or give one to a crystal that really has none."], "caution": "Some of these results are doubtful; see the notes after them.", "values": {"conductivity_W_per_m_K": null}, "structure": {"cell": {"a": 4.071, "b": 11.979, "c": 5.662}, "sites": [["Sr", "4c", 0, 0.3828, 0.25], ["Fe", "4c", 0, 0.0933, 0.25], ["N", "4a", 0, 0, 0], ["N", "8g", 0.1509, 0.6917, 0.25]], "relaxed_in": "r²SCAN", "starting_structure": "a calculated one from the Alexandria database"}, "ground_state": {"method": "r²SCAN", "program": "our DFT code", "energy_above_hull_meV_per_atom": 0, "magnetic_order": "antiferromagnetic"}, "notes_on_the_results": {"notes": ["No conductivity was calculated, since the Boltzmann equation needs every phonon to be real.", "With so small a gap the electrons are smeared by 0.15 eV, as a metal's are, which can put some of them across it.", "There are imaginary modes at 4 of the 6 wavevectors that were calculated. The lowest calculated mode is 114i cm⁻¹ at the zone-boundary point q = (1, 0, 0) ≡ (0, 1, 0). It has 96% of its kinetic energy on N. N moves furthest. So the crystal would distort at 0 K, unless zero-point motion prevents it. Heat can make such a structure stable, which harmonic phonons can't show.", "The remaining notes are on the crystal's structure and ground state.", "Calculated moments can open a gap as narrow as this crystal's in one that is really a metal, as r²SCAN's do in TaSe₂, though a real gap may also be wider."]}, "run_times": {"this_property": ["Our DFT code, r²SCAN single point, 48 runs (spin-polarised): from 30 s (10 atoms, 512 k-points) to 81 s (20 atoms, 256 k-points) on 16 vCPUs, summing to 45 min.", "phonopy, phonon spectrum and thermal properties from given force constants (10 atoms): 2 s on 4 vCPUs (AMD EPYC).", "phonopy, phonon density of states from given force constants (10 atoms): 1 s on 4 vCPUs (AMD EPYC).", "Together these used 12 vCPU-hours."]}}